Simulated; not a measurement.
{"formula": "Cu2ZrIn", "space_group": "Fm-3m", "property": "a calculation that gave no result", "of": {"calculation": "a search for hops in a learned potential", "settings": {"ion": "Cu", "by": "vacancy"}}, "method": {"name": "a search for hops in a learned potential, for the crystal as relaxed in r²SCAN", "program": "UPET 0.3.1, and the DFT code"}, "structure": {"cell": {"a": 6.386}, "sites": [["Cu", "8c", 0.25, 0.25, 0.25], ["Zr", "4a", 0, 0, 0], ["In", "4b", 0.5, 0.5, 0.5]], "relaxed_in": "r²SCAN", "starting_structure": "a measured one from the Crystallography Open Database"}, "ground_state": {"method": "r²SCAN", "program": "dft", "energy_above_hull_meV_per_atom": 0, "magnetic_order": "none"}, "notes_on_the_results": {"notes": ["No barrier is given for Cu by vacancies, since the lowest path that was found between Cu's own sites needs a hop of 3.19 Å, while In's lie 2.77 Å from them, so that a cycle of jumps through those, which isn't tried, may be lower. So DFT had no sound path to calculate. The search ran in the learned potential PET-MAD, in a supercell of 64 atoms that repeats every 11.1 Å, with the crystal's lattice held. The vacancy and its saddles were then relaxed again in a cell of 256 atoms (18.1 Å), whose energies are given. Energies are counted from the vacancy's lowest form. The lowest hop is one of 3.19 Å along ⟨100⟩, with its saddle at 2.34 eV. Of 2 candidate hops, 1 was followed to a saddle. As the potential relaxes them, without DFT, the hops that it followed to a saddle cross the crystal in all three directions at 2.34 eV, which fails a check and may be far off. That figure doesn't count as a value. Every barrier, place, length and energy here, but the perfect crystal's, comes from structures that the learned potential relaxed and DFT didn't. Within one search, any second potential only recalculates the energies, with no atom moved, and its figures aren't given here."]}, "run_times": {"this_calculation": ["The learned potential PET-MAD, relaxations and nudged elastic bands for a vacancy's hops, then single points of the smaller cell in PET-OMat (63 atoms, at least 1 path, minima and saddles relaxed again with 255 atoms): 2.2 min on 16 vCPUs (AMD EPYC)."]}}